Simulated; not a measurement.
{"subject": "A step of wet etching: the Si–C bond of Si(OH)₃–CH₃, attacked in water by HF, with 1 further water molecule", "context": "The cluster is a free molecule that stands for one site of a low-k organosilicate, with no lattice to hold it. The etchant is met in dilute HF. Clusters and etchants are crossed systematically, so this needn't be a workable etch, and one step's rate isn't a film's etch rate.", "cluster_smiles": "O[Si:1](O)(O)[CH3:2]", "etchant_smiles": "[FH:3]", "numbered_atoms": "1 is the centre, 2 leaves it, and 3 or an atom like it attacks. Protons on N, O, S and halogens are free to move, so the names are of the starting forms.", "total_charge": 0, "method": {"search": "A learned potential (OrbMol-v2), with a correction for the solvent that we fitted to DFT, searched at random for the complexes, intermediates and saddles, with protons passing directly or by way of the other molecules. It kept only paths on which the named etchant breaks the named bond, though a water may bind the centre too, and which leave the cluster's other bonds whole. So an attack by another of the molecules, on another bond or on a capping group may be faster. Most of that search ran on a quicker network that we taught to copy the potential, which then refined the lowest. All structures are closed shells, so no path by way of radicals, or of the solid's own electrons and holes, was searched.", "structures_and_vibrations": "B3LYP-D4 in PySCF, in a C-PCM continuum of water with SMD's radii (but at least 2 Å for metals), then converged the lowest candidates, followed each saddle downhill to both its ends by relaxations in short steps, and gave the vibrations, by differences of its forces. Its basis is def2-SVP on H to F, and def2-TZVP on heavier atoms without the main groups' f functions, with diffuse functions on N, chalcogens and halogens. Every structure, vibration and energy here is from DFT or beyond. ", "energies": "Final energies are single points by PySCF, in the def2-TZVPD basis with density fitting, in SMD's continuum of water at 25 °C, with SMD18's radii for Br and I and at least 2 Å for each metal. Elements past Kr have def2's scalar-relativistic core potentials, and there is no other relativity, no spin–orbit coupling and no counterpoise correction. The second continuum is C-PCM, with 1.2 times the van der Waals radii (1.32 Å for H, and at least 2.4 Å for metals) and no surface tensions. The values in a vacuum are on the same structures. There most ions with two or more negative charges don't bind their last electrons, which only the basis holds in. CCSD(T) is a composite estimate of its basis limit in a vacuum, with ωB97M-V's solvation energy added: Hartree–Fock in quadruple zeta, MP2's correlation extrapolated from triple and quadruple zeta (both by PySCF), and Psi4's DLPNO-CCSD(T) less its local MP2 in triple zeta, with its normal cut-offs, but for a tight one on pairs and looser ones on triples. The bases are jun-cc-pV(n+d)Z for H, B to F and Al to Cl, cc-pwCVnZ for the d block, and aug-cc-pwCVnZ less its highest diffuse shell for the heavier p block, with core potentials from Cu on. The d block's outer cores and the heavier p block's d shells are correlated, and other cores are frozen. On 14 small reactions of ours, the local approximation was 0.014 eV (0.6% of their mean size) from canonical CCSD(T) on average, and at most 0.04 eV (3%), and bound every complex a little too weakly.", "charges_and_bond_orders": "Charges, Wiberg's bond orders (both in intrinsic atomic orbitals) and frontier levels are ωB97M-V's in SMD. Atoms are numbered by their lines in that point's own structure, and angles are in degrees.", "free_energies": "A free energy adds to each method's energy the zero-point and thermal terms of a rigid rotor and harmonic oscillator, with Grimme's free-rotor entropy for soft modes, at 1 mol/L. Each state is the lowest arrangement that was found for it, with no symmetry number or entropy of conformers, so values are for one bond. Changes of conformer and of hydrogen bonds, the moves of protons away from an intermediate's centre or within the reactants' and products' complexes, and a metal's uptake of water are all taken to be fast.", "barriers_and_rates": "The barrier is the largest rise in free energy along the path, from the separate reactants, their complex, or any intermediate that is reached before that rise's top. B3LYP-D4, with estimated thermal terms, judges which minima off the path are so reached. But where such a minimum seemed deep enough to raise the barrier, and its way in lay within about 30 kJ/mol of that top, ωB97M-V at 25 °C settles it for all methods. Every method's barrier is along the path that is lowest by ωB97M-V, which needn't be its own lowest. Rates are Eyring's, with no tunnelling or recrossing. The continuum is that of pure water at 25 °C at every temperature, which is a rough stand-in for a hot or concentrated bath, and its own entropy is counted in the energy. Bringing molecules together costs a gas's entropy here, so a barrier from the separate reactants probably grows too fast with temperature, by roughly 15 kJ/mol in 100 K, and these rates give no reliable activation energy."}, "known_errors": "These calculations missed their check against measurements, in every method. On 31 measured rates of molecules in water, ωB97M-V's barriers are 13 kJ/mol (17%) off on average, which is over a hundredfold in rate. It orders 49 of 53 clearly different pairs of molecules' rates rightly, but its differences are about as far off as the measured ones are large. Against 19 etch rates of Si, Ge and their compounds, each taken as one site's barrier, it's 27 kJ/mol (30%) off, and orders only 16 of 21 clear pairs rightly, so it doesn't predict selectivities. Its 22 activation energies are 30 kJ/mol (51%) too low on average. No molecule tested an oxidation, fluoride's attack on Si, or any bond of Si or Ge but Si–O, and nothing tested HfO₂, ZrO₂, a low-k film or any III–V compound but AlN. In our own tests, three new searches in place of the one, with an earlier and less thorough way of following them up, moved 102 barriers by 4 kJ/mol (6%) on average, 13 of them by over 10, and by at most 26. Converging and vibrating the structures again in a triple-zeta basis on every atom moved 21 smaller cases' barriers by 1.2 kJ/mol (1.4%) on average, and by at most 4. The forces leave out the grid's response. Adding it, on a finer grid, moved 34 structures' free energies by 0.3 kJ/mol on average (0.4% of a typical barrier), and by at most 3.", "separate_reactants": {"about": "The zero of every level is the cluster alone at 1 mol/L, and the etchant together with its waters at 1 mol/L, each in the continuum.", "cluster": {"centre": "Si2", "centre's_charge": 1.86, "centre's_neighbours": [{"atoms": "Si2–C1", "group": "CH₃, which leaves", "length_ang": 1.842, "bond_order": 0.79, "charge": -0.95}, {"atoms": "Si2–O3", "group": "OH", "length_ang": 1.65, "bond_order": 0.74, "charge": -0.92, "hydrogen_bonds_accepted": 0, "angle_from_the_leaving_atom": 114}, {"atoms": "Si2–O4", "group": "OH", "length_ang": 1.65, "bond_order": 0.74, "charge": -0.92, "hydrogen_bonds_accepted": 0, "angle_from_the_leaving_atom": 114}, {"atoms": "Si2–O5", "group": "OH", "length_ang": 1.651, "bond_order": 0.75, "charge": -0.92, "hydrogen_bonds_accepted": 0, "angle_from_the_leaving_atom": 106}], "highest_filled_eV": -11.13, "lowest_empty_eV": 0.699}, "etchant_with_its_waters": {"molecules": "HF + H₂O", "highest_filled_eV": -12.33}}, "mechanism": "associative: the centre takes a new group, and the bond breaks afterwards", "lowest_path_found": [{"point": "the reactants' complex", "molecules": "SiCH₆O₃ + HF + H₂O", "free_energy_at_25_C_kJ_per_mol": {"ωB97M-V": 19.7, "PBE0-D3(BJ)": 15.7, "r²SCAN-D4": 13.3, "LC-ωPBE-D3(BJ)": 21.1, "CCSD(T)": 22.4, "ωB97M-V in C-PCM": 19.2}, "energy_without_thermal_terms_by_ωB97M-V_kJ_per_mol": -25.4, "centre": "Si2", "centre's_charge": 1.85, "centre's_neighbours": [{"atoms": "Si2–C5", "group": "CH₃, which leaves", "length_ang": 1.838, "bond_order": 0.81, "charge": -0.94}, {"atoms": "Si2–O1", "group": "OH", "length_ang": 1.637, "bond_order": 0.78, "charge": -0.93, "hydrogen_bonds_accepted": 0, "angle_from_the_leaving_atom": 110}, {"atoms": "Si2–O3", "group": "OH", "length_ang": 1.668, "bond_order": 0.69, "charge": -0.88, "hydrogen_bonds_accepted": 1, "angle_from_the_leaving_atom": 113}, {"atoms": "Si2–O4", "group": "OH", "length_ang": 1.65, "bond_order": 0.75, "charge": -0.92, "hydrogen_bonds_accepted": 0, "angle_from_the_leaving_atom": 107}]}, {"point": "saddle 1", "what": "Between the two ends of its descents, Si2–F6 forms.", "unstable_mode_per_cm": "180i", "that_mode_mostly_changes": ["Si2–F6"], "free_energy_at_25_C_kJ_per_mol": {"ωB97M-V": 162.4, "PBE0-D3(BJ)": 170.8, "r²SCAN-D4": 163.0, "LC-ωPBE-D3(BJ)": 168.7, "CCSD(T)": 172.8, "ωB97M-V in C-PCM": 198.8}, "energy_without_thermal_terms_by_ωB97M-V_kJ_per_mol": 111.7, "centre": "Si2", "centre's_charge": 1.85, "centre's_neighbours": [{"atoms": "Si2–C5", "group": "CH₃, which leaves", "length_ang": 1.866, "bond_order": 0.74, "charge": -0.97}, {"atoms": "Si2–O1", "group": "OH", "length_ang": 1.684, "bond_order": 0.68, "charge": -0.94, "hydrogen_bonds_accepted": 0, "angle_from_the_leaving_atom": 101}, {"atoms": "Si2–O3", "group": "OH", "length_ang": 1.666, "bond_order": 0.72, "charge": -0.94, "hydrogen_bonds_accepted": 0, "angle_from_the_leaving_atom": 117}, {"atoms": "Si2–O4", "group": "OH", "length_ang": 1.666, "bond_order": 0.72, "charge": -0.94, "hydrogen_bonds_accepted": 0, "angle_from_the_leaving_atom": 117}, {"atoms": "Si2–F6", "group": "F", "length_ang": 2.314, "bond_order": 0.17, "charge": -0.81, "hydrogen_bonds_accepted": 0, "angle_from_the_leaving_atom": 84}]}, {"point": "intermediate 1", "what": "an adduct", "molecules": "SiCH₆O₃F⁻ + H₃O⁺", "free_energy_at_25_C_kJ_per_mol": {"ωB97M-V": 141.5, "PBE0-D3(BJ)": 149.3, "r²SCAN-D4": 140.6, "LC-ωPBE-D3(BJ)": 148.3, "CCSD(T)": 147.0, "ωB97M-V in C-PCM": 179.6}, "energy_without_thermal_terms_by_ωB97M-V_kJ_per_mol": 89.6, "centre": "Si2", "centre's_charge": 1.84, "centre's_neighbours": [{"atoms": "Si2–C5", "group": "CH₃, which leaves", "length_ang": 1.896, "bond_order": 0.69, "charge": -0.97}, {"atoms": "Si2–O1", "group": "OH", "length_ang": 1.755, "bond_order": 0.56, "charge": -0.98, "hydrogen_bonds_accepted": 0, "angle_from_the_leaving_atom": 96}, {"atoms": "Si2–O3", "group": "OH", "length_ang": 1.698, "bond_order": 0.69, "charge": -0.94, "hydrogen_bonds_accepted": 0, "angle_from_the_leaving_atom": 117}, {"atoms": "Si2–O4", "group": "OH", "length_ang": 1.695, "bond_order": 0.69, "charge": -0.93, "hydrogen_bonds_accepted": 0, "angle_from_the_leaving_atom": 120}, {"atoms": "Si2–F6", "group": "F", "length_ang": 1.807, "bond_order": 0.43, "charge": -0.69, "hydrogen_bonds_accepted": 0, "angle_from_the_leaving_atom": 91}]}, {"point": "saddle 2", "what": "Between the two ends of its descents, Si2–C5 breaks and H14 moves from O7 to C5.", "unstable_mode_per_cm": "1212i", "that_mode_mostly_changes": ["C5–H14", "O7–H14"], "free_energy_at_25_C_kJ_per_mol": {"ωB97M-V": 163.1, "PBE0-D3(BJ)": 160.4, "r²SCAN-D4": 144.8, "LC-ωPBE-D3(BJ)": 167.0, "CCSD(T)": 175.4, "ωB97M-V in C-PCM": 177.2}, "energy_without_thermal_terms_by_ωB97M-V_kJ_per_mol": 120.8, "centre": "Si2", "centre's_charge": 1.89, "centre's_neighbours": [{"atoms": "Si2–C5", "group": "CH₄, which leaves", "length_ang": 2.047, "bond_order": 0.44, "charge": -0.97}, {"atoms": "Si2–O1", "group": "OH", "length_ang": 1.683, "bond_order": 0.69, "charge": -0.93, "hydrogen_bonds_accepted": 0, "angle_from_the_leaving_atom": 89}, {"atoms": "Si2–O3", "group": "OH", "length_ang": 1.682, "bond_order": 0.69, "charge": -0.93, "hydrogen_bonds_accepted": 0, "angle_from_the_leaving_atom": 89}, {"atoms": "Si2–O4", "group": "OH", "length_ang": 1.683, "bond_order": 0.69, "charge": -0.93, "hydrogen_bonds_accepted": 0, "angle_from_the_leaving_atom": 89}, {"atoms": "Si2–F6", "group": "F", "length_ang": 1.746, "bond_order": 0.48, "charge": -0.66, "hydrogen_bonds_accepted": 0, "angle_from_the_leaving_atom": 180}], "other_changing_bonds": [{"atoms": "C5–H14", "length_ang": 1.355, "bond_order": 0.4}, {"atoms": "O7–H14", "length_ang": 1.294, "bond_order": 0.36}]}, {"point": "the products' complex", "molecules": "SiH₃O₃F + CH₄ + H₂O", "free_energy_at_25_C_kJ_per_mol": {"ωB97M-V": -92.2, "PBE0-D3(BJ)": -85.2, "r²SCAN-D4": -97.7, "LC-ωPBE-D3(BJ)": -84.9, "CCSD(T)": -95.4, "ωB97M-V in C-PCM": -92.1}, "energy_without_thermal_terms_by_ωB97M-V_kJ_per_mol": -128.5, "centre": "Si2", "centre's_charge": 2.01, "centre's_neighbours": [{"atoms": "Si2–C5", "group": "CH₄, which leaves", "length_ang": 3.799, "bond_order": 0, "charge": -0.67}, {"atoms": "Si2–O1", "group": "OH", "length_ang": 1.607, "bond_order": 0.8, "charge": -0.94, "hydrogen_bonds_accepted": 0}, {"atoms": "Si2–O3", "group": "OH", "length_ang": 1.629, "bond_order": 0.76, "charge": -0.91, "hydrogen_bonds_accepted": 0}, {"atoms": "Si2–O4", "group": "OH", "length_ang": 1.628, "bond_order": 0.76, "charge": -0.92, "hydrogen_bonds_accepted": 0}, {"atoms": "Si2–F6", "group": "F", "length_ang": 1.611, "bond_order": 0.61, "charge": -0.59, "hydrogen_bonds_accepted": 0}], "imaginary_modes_counted_as_real_per_cm": ["12i"]}], "barrier": {"at_25_C_kJ_per_mol": {"ωB97M-V": 163.1, "PBE0-D3(BJ)": 170.8, "r²SCAN-D4": 163.0, "LC-ωPBE-D3(BJ)": 168.7, "CCSD(T)": 175.4, "ωB97M-V in C-PCM": 198.8}, "range_over_the_methods_kJ_per_mol": 35.8, "that_range_as_percent_of_ωB97M-V's_barrier": 22, "by_ωB97M-V_it_runs": "from the separate reactants to saddle 2", "its_parts_by_ωB97M-V_kJ_per_mol": {"energy_in_a_vacuum": 156.9, "the_continuum": -36.1, "zero_point_energy": 0.0, "thermal_enthalpy": -1.1, "minus_T_times_entropy": 43.5}, "the_same_rise_by_the_structures'_B3LYP-D4_kJ_per_mol": 184.5}, "rates": [{"celsius": 25, "barrier_by_ωB97M-V_kJ_per_mol": 163.1, "log10_of_the_rate_per_second_with_1_mol_per_L_of_etchant": {"ωB97M-V": -15.8, "PBE0-D3(BJ)": -17.1, "r²SCAN-D4": -15.8, "LC-ωPBE-D3(BJ)": -16.8, "CCSD(T)": -17.9, "ωB97M-V in C-PCM": -22.0}, "log10_of_the_dilute_rate_constant_from_the_separate_reactants_by_ωB97M-V_L_per_mol_s": -15.8}, {"celsius": 80, "barrier_by_ωB97M-V_kJ_per_mol": 171.7, "log10_of_the_rate_per_second_with_1_mol_per_L_of_etchant": {"ωB97M-V": -12.5, "PBE0-D3(BJ)": -13.5, "r²SCAN-D4": -12.4, "LC-ωPBE-D3(BJ)": -13.2, "CCSD(T)": -14.4, "ωB97M-V in C-PCM": -17.7}}], "another_path": {"mechanism": "dissociative: the bond breaks before the new group binds", "points": ["the reactants' complex", {"point": "saddle 3", "what": "Between the two ends of its descents, Si2–C5 breaks, H8 moves from O1 to F6 and H14 moves from F6 to C5.", "unstable_mode_per_cm": "271i", "that_mode_mostly_changes": ["F6–H14"], "free_energy_at_25_C_kJ_per_mol": {"ωB97M-V": 186.8, "PBE0-D3(BJ)": 180.2, "r²SCAN-D4": 165.6, "LC-ωPBE-D3(BJ)": 187.6, "CCSD(T)": 200.5, "ωB97M-V in C-PCM": 189.9}, "energy_without_thermal_terms_by_ωB97M-V_kJ_per_mol": 141.4, "centre": "Si2", "centre's_charge": 1.95, "centre's_neighbours": [{"atoms": "Si2–C5", "group": "CH₄, which leaves", "length_ang": 2.057, "bond_order": 0.36, "charge": -0.87}, {"atoms": "Si2–O1", "group": "OH", "length_ang": 1.616, "bond_order": 0.81, "charge": -0.91, "hydrogen_bonds_accepted": 0, "angle_from_the_leaving_atom": 108}, {"atoms": "Si2–O3", "group": "OH", "length_ang": 1.601, "bond_order": 0.85, "charge": -0.92, "hydrogen_bonds_accepted": 0, "angle_from_the_leaving_atom": 107}, {"atoms": "Si2–O4", "group": "OH", "length_ang": 1.613, "bond_order": 0.81, "charge": -0.89, "hydrogen_bonds_accepted": 0, "angle_from_the_leaving_atom": 102}], "other_changing_bonds": [{"atoms": "C5–H14", "length_ang": 1.193, "bond_order": 0.64}, {"atoms": "F6–H8", "length_ang": 1.804, "bond_order": 0.07}, {"atoms": "F6–H14", "length_ang": 1.541, "bond_order": 0.14}]}, {"point": "intermediate 2", "what": "an intermediate with the bond broken and nothing in its place", "molecules": "SiH₂O₃ + CH₄ + HF + H₂O", "free_energy_at_25_C_kJ_per_mol": {"ωB97M-V": 138.1, "PBE0-D3(BJ)": 137.8, "r²SCAN-D4": 125.3, "LC-ωPBE-D3(BJ)": 148.5, "CCSD(T)": 144.1, "ωB97M-V in C-PCM": 134.5}, "energy_without_thermal_terms_by_ωB97M-V_kJ_per_mol": 104.6, "centre": "Si2", "centre's_charge": 1.95, "centre's_neighbours": [{"atoms": "Si2–C5", "group": "CH₄, which leaves", "length_ang": 3.11, "bond_order": 0, "charge": -0.68}, {"atoms": "Si2–O1", "group": "OH", "length_ang": 1.596, "bond_order": 0.87, "charge": -0.86, "hydrogen_bonds_accepted": 0, "angle_from_the_leaving_atom": 94}, {"atoms": "Si2–O3", "group": "OH", "length_ang": 1.583, "bond_order": 0.91, "charge": -0.9, "hydrogen_bonds_accepted": 0, "angle_from_the_leaving_atom": 85}, {"atoms": "Si2–O4", "group": "O", "length_ang": 1.54, "bond_order": 1.18, "charge": -1.01, "hydrogen_bonds_accepted": 1, "angle_from_the_leaving_atom": 94}], "imaginary_modes_counted_as_real_per_cm": ["45i"]}, {"point": "held point 1", "what": "No lower saddle was found for this part, in which Si2–F6 forms, H8 moves from F6 to O7 and H16 moves from O7 to O1. In its place this is the structure relaxed with Si2–F6 held apart, from which DFT falls to the bonded side when it's let go.", "force_left_on_that_bond_eV_per_ang": 0.09, "free_energy_at_25_C_kJ_per_mol": {"ωB97M-V": 158.2, "PBE0-D3(BJ)": 160.8, "r²SCAN-D4": 148.1, "LC-ωPBE-D3(BJ)": 168.9, "CCSD(T)": 162.9, "ωB97M-V in C-PCM": 156.4}, "energy_without_thermal_terms_by_ωB97M-V_kJ_per_mol": 124.0, "centre": "Si2", "centre's_charge": 1.92, "centre's_neighbours": [{"atoms": "Si2–C5", "group": "CH₄, which leaves", "length_ang": 3.159, "bond_order": 0, "charge": -0.69}, {"atoms": "Si2–O1", "group": "O", "length_ang": 1.529, "bond_order": 1.28, "charge": -1.04, "hydrogen_bonds_accepted": 1, "angle_from_the_leaving_atom": 95}, {"atoms": "Si2–O3", "group": "OH", "length_ang": 1.599, "bond_order": 0.85, "charge": -0.87, "hydrogen_bonds_accepted": 0, "angle_from_the_leaving_atom": 85}, {"atoms": "Si2–O4", "group": "OH", "length_ang": 1.6, "bond_order": 0.85, "charge": -0.87, "hydrogen_bonds_accepted": 0, "angle_from_the_leaving_atom": 90}, {"atoms": "Si2–F6", "group": "FH", "length_ang": 3.277, "bond_order": 0, "charge": -0.58, "hydrogen_bonds_accepted": 0, "angle_from_the_leaving_atom": 177}]}, "the products' complex"], "barrier_at_25_C_kJ_per_mol": {"ωB97M-V": 186.8, "PBE0-D3(BJ)": 180.2, "r²SCAN-D4": 165.6, "LC-ωPBE-D3(BJ)": 187.6, "CCSD(T)": 200.5, "ωB97M-V in C-PCM": 189.9}}, "net_reaction": {"about": "That bond's reaction with the neutral reagent, between separate molecules in the continuum with no explicit water, each at 1 mol/L but for water, which is pure. Against eight measured equilibria, ωB97M-V's net reactions are 28 kJ/mol (109%) too favourable for the four in which HF replaces a borate's OH, and 6 (47%) off on average for the rest. Against the NBS tables (Wagman et al., J. Phys. Chem. Ref. Data 11, Suppl. 2, 1982), ωB97M-V in SMD hydrates a lone HF 14 kJ/mol (43%) too weakly, and a water 4 kJ/mol (16%) too strongly, which by itself makes the side with HF too high.", "smiles": "C[Si](O)(O)O + F >> C + O[Si](O)(O)F", "free_energy_at_25_C_kJ_per_mol": {"ωB97M-V": -133.4, "PBE0-D3(BJ)": -126.5, "r²SCAN-D4": -139.9, "LC-ωPBE-D3(BJ)": -127.5, "CCSD(T)": -135.2, "ωB97M-V in C-PCM": -139.3}, "energy_without_thermal_terms_by_ωB97M-V_kJ_per_mol": -130.0}, "other_saddles_or_held_points": {"about": "These are the structures' own B3LYP-D4 energies, with no thermal terms, above the reactants' complex. None is on the paths above.", "list": [{"between": ["the reactants' complex", "an adduct"], "is_a_saddle": true, "energy_kJ_per_mol": 75.4, "changing_bonds_ang": ["O–H 1.42", "Si–F 1.96", "F–H 1.49", "O–H 1.03", "O–H 1.07"]}, {"between": ["the products' complex", "an adduct"], "is_a_saddle": true, "energy_kJ_per_mol": 173.9, "changing_bonds_ang": ["Si–C 2.10", "C–H 1.42", "O–H 1.23"]}]}, "starts_in_the_search": 9863, "series": ["Si–CH₃, with OH or F on the centre, in which what changes is the number of F groups on the centre", "Si–CH₃, with OH or OSiH₃ on the centre, in which what changes is the number of OSiH₃ groups on the centre", "Si–CH₃, with OH or CH₃ on the centre, in which what changes is the number of CH₃ groups on the centre", "Si(OH)₃ bound to an organic group, in which what changes is the group that leaves", "Si(OH)₃ bound to a bridging C, in which what changes is the group that leaves", "Si(OH)₃–CH₃ with each etchant"], "structures_ang": {"the separate cluster": ["C -1.303 -0.130 0.599", "Si 0.368 -0.042 -0.171", "O 1.531 -0.867 0.659", "O 0.465 -0.794 -1.636", "O 0.737 1.563 -0.290", "H -1.301 0.343 1.595", "H -1.620 -1.178 0.714", "H -2.048 0.391 -0.025", "H 1.711 -0.606 1.575", "H -0.128 -0.497 -2.342", "H 1.587 1.818 -0.679"], "the reactants' complex": ["O -0.360 0.157 1.488", "Si 0.846 0.197 0.382", "O 0.075 0.297 -1.095", "O 1.785 -1.159 0.407", "C 1.949 1.627 0.721", "F -2.652 -1.280 0.928", "O -2.449 -0.663 -1.399", "H -1.155 -0.401 1.355", "H 0.618 0.249 -1.898", "H 1.381 -2.019 0.215", "H 2.431 1.522 1.706", "H 2.740 1.696 -0.043", "H 1.377 2.568 0.713", "H -2.617 -1.060 -0.070", "H -1.524 -0.303 -1.415", "H -2.445 -1.429 -1.995"], "saddle 1": ["O 2.165 -0.112 -1.402", "Si 0.497 -0.337 -1.369", "O 0.023 0.736 -2.551", "O 0.403 -1.949 -1.780", "C 0.108 0.114 0.399", "F -1.784 -0.700 -1.504", "O -0.533 0.700 3.335", "H 2.598 -0.296 -2.249", "H -0.942 0.633 -2.645", "H -0.547 -2.161 -1.841", "H 1.029 0.419 0.921", "H -0.620 0.940 0.420", "H -0.331 -0.762 0.903", "H -1.508 0.663 3.447", "H -0.319 0.496 2.387", "H -0.238 1.616 3.530"], "intermediate 1": ["O 2.030 0.012 -1.386", "Si 0.332 -0.432 -1.430", "O 0.012 0.727 -2.629", "O 0.824 -2.015 -1.785", "C -0.034 0.060 0.364", "F -1.367 -1.010 -1.637", "O -0.487 0.850 3.211", "H 2.162 0.961 -1.257", "H -0.918 0.719 -2.898", "H 0.064 -2.601 -1.905", "H -1.116 0.121 0.561", "H 0.416 -0.707 1.018", "H 0.447 1.028 0.582", "H -1.109 1.609 3.233", "H -0.901 0.105 3.698", "H -0.355 0.575 2.259"], "saddle 2": ["O 0.825 2.035 -0.234", "Si 1.110 0.453 -0.731", "O 2.082 -0.560 0.197", "O 0.378 -0.140 -2.125", "C -0.519 -0.154 0.351", "F 2.496 0.973 -1.656", "O -2.674 -0.838 1.733", "H 1.470 2.664 -0.593", "H 3.015 -0.528 -0.063", "H 0.920 -0.013 -2.918", "H -1.255 0.455 -0.184", "H -0.453 -1.221 0.117", "H -0.169 0.188 1.331", "H -1.617 -0.520 1.056", "H -3.210 -1.452 1.198", "H -2.399 -1.345 2.519"], "the products' complex": ["O 1.653 -0.642 0.011", "Si 1.358 0.449 1.154", "O 0.611 -0.155 2.469", "O 0.605 1.727 0.485", "C -2.043 -0.698 -0.091", "F 2.765 0.929 1.774", "O 0.793 -0.384 -2.480", "H 1.336 -0.514 -0.929", "H 0.250 2.429 1.052", "H -0.139 -0.113 -2.475", "H -2.094 -0.215 0.897", "H -1.263 -1.472 -0.082", "H -1.801 0.058 -0.852", "H -3.015 -1.158 -0.323", "H 1.250 0.313 -2.977", "H -0.267 -0.555 2.368"], "saddle 3": ["O -1.740 -0.630 0.696", "Si -0.776 -0.468 -0.591", "O -0.445 0.992 -1.157", "O -1.367 -1.447 -1.728", "C 1.020 -1.363 -0.136", "F 0.354 0.392 1.848", "O 0.471 2.655 0.636", "H -1.295 -0.247 1.490", "H -0.115 1.722 -0.539", "H -1.055 -1.389 -2.645", "H 0.643 -2.384 0.003", "H 2.006 -1.316 0.367", "H 1.303 -1.129 -1.176", "H 0.724 -0.554 0.689", "H 0.460 1.884 1.272", "H -0.189 3.283 0.970"], "intermediate 2": ["O -0.513 -2.725 0.063", "Si -0.601 -1.178 0.447", "O -1.400 -0.392 -0.671", "O -0.076 -0.566 1.759", "C 1.917 -0.386 -1.198", "F -0.245 1.810 2.189", "O -1.526 2.159 -0.293", "H -0.054 -3.363 0.636", "H -1.501 0.621 -0.568", "H -0.158 0.809 2.041", "H 2.957 -0.225 -1.519", "H 1.322 -0.742 -2.050", "H 1.936 -1.148 -0.400", "H -1.133 2.275 0.598", "H 1.508 0.561 -0.820", "H -2.435 2.491 -0.216"], "held point 1": ["O -0.214 -0.912 0.622", "Si 0.302 0.177 -0.319", "O 0.763 1.656 0.078", "O 0.548 0.053 -1.895", "C -2.532 1.470 -0.843", "F 3.249 -1.065 0.397", "O 1.702 -2.462 1.683", "H 2.678 -1.663 0.962", "H 0.686 1.963 0.997", "H 0.332 -0.773 -2.360", "H -2.317 1.577 0.231", "H -3.594 1.699 -1.017", "H -1.910 2.167 -1.423", "H -2.351 0.434 -1.171", "H 1.784 -2.340 2.642", "H 0.874 -1.982 1.417"]}, "run_times": ["search by a learned potential (OrbMol-v2) plus a model of solvation, 2 runs (11 to 16 atoms): 84 to 992 s each on 16 vCPUs (AMD EPYC).", "convergence of saddles, with the descents to their ends, by B3LYP-D4 in C-PCM water, in PySCF, 7 runs (16 atoms): 308 to 675 s each on 4 vCPUs (AMD EPYC, Intel Xeon).", "relaxation of the lowest candidates by B3LYP-D4 in C-PCM water, in PySCF, 10 runs (2 to 16 atoms): 12 to 292 s each on 4 vCPUs (AMD EPYC, Intel Xeon).", "vibrations by B3LYP-D4 in C-PCM water, in PySCF, 8 runs (16 atoms): 120 to 174 s each on 16 vCPUs (AMD EPYC, Intel Xeon).", "def2-TZVPD single points in PySCF, in four functionals in SMD water, and in ωB97M-V also in C-PCM and a vacuum, 14 runs (2 to 16 atoms): 11 to 305 s each on 4 vCPUs (AMD EPYC, Intel Xeon).", "vibrations by B3LYP-D4 in C-PCM water, in PySCF, 5 runs (2 to 11 atoms): 7 to 157 s each on 4 vCPUs (AMD EPYC).", "search by a learned potential (OrbMol-v2) plus a model of solvation, 4 runs (2 to 8 atoms): 11 to 243 s each on 4 vCPUs (AMD EPYC)."]}